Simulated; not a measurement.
{"formula": "SrUP2S8", "space_group": "P4_2/mbc", "property": "Bader charges", "method": {"name": "r²SCAN+rVV10, with Bader's analysis of the density", "program": "our DFT code", "known_error": "In our tests on over 100 crystals, our DFT code's and VASP's mean charges of an element differed by 0.01 e in the median, and by about 0.3 e at most, in perchlorates, where our DFT code's match a calculation with all the electrons."}, "notes": ["Sites are numbered by element in the order of the structure's list, and are given only where an element's atoms differ by 0.05 e or more.", "A Bader charge is not an oxidation state: in a salt it's usually smaller, and in an alloy it also counts how the atoms share the space.", "Our own script averages the atoms' charges, and gives any maximum of the density on a bond between two like atoms of a non-metal or metalloid to those atoms.", "The values leave out spin–orbit coupling.", "The remaining notes are on the crystal's structure and ground state.", "A partly filled 5f shell has several states in r²SCAN, and a calculation can end in one that is up to 0.1 eV per atom above the lowest, with another gap and another ranking of the magnetic orders.", "The ground state's moments on uranium are the spins alone, without the orbital moments that spin–orbit coupling brings. The real moments on uranium, and their order, may be quite different, or they may vanish.", "r²SCAN puts the filled 5f levels of uranium too high and the empty ones too low, so the real gap may be much wider than r²SCAN's.", "With spin–orbit coupling a gap in r²SCAN+rVV10 is usually too narrow, so it needn't be nearer the real one than the gap without.", "r²SCAN+rVV10 can choose the wrong magnetic order, or give one to a crystal that really has none."], "caution": "Some of these results are doubtful; see the notes after them.", "values": {"mean_charges_e": null}, "structure": {"cell": {"a": 11.01, "c": 9.586}, "sites": [["Sr", "4d", 0, 0.5, 0.25], ["U", "4b", 0, 0, 0.25], ["P", "8h", 0.0359, 0.2376, 0], ["S", "8h", 0.136, 0.0793, 0], ["S", "8h", 0.1369, 0.389, 0], ["S", "16i", 0.0707, 0.7684, 0.1754]], "relaxed_in": "r²SCAN+rVV10", "starting_structure": "a calculated one from the Materials Project"}, "ground_state": {"method": "r²SCAN+rVV10", "program": "our DFT code", "energy_above_hull_meV_per_atom": 0, "magnetic_order": "ferromagnetic", "kind_of_order_is_decided_in_this_method": false}, "notes_on_the_results": {"notes": ["A run for this analysis departs from the ground state's: a moment differs by 3.86 μB. So one of the two isn't converged, or they are in different states. For that reason its figures, which follow, don't count as the crystal's values.", "Bader charges, in e, as each element's mean: Sr +1.59, U +2.17, P +1.63 and S −0.88.", "Where an element's atoms differ, their charges by site are: S1 −0.84, S2 −0.95 and S3 −0.86.", "The atoms' regions have mean volumes, in Å³, of: Sr 19.1, U 19.2, P 10.0 and S 29.0.", "The remaining notes are on the crystal's structure and ground state.", "The magnetic order is undecided, since the lowest states are too close to rank with confidence.", "Relaxing the crystal in its magnetic order failed or led to another order, so its structure is not its own minimum.", "A distortion to a lower symmetry shifts atoms by up to 0.02 Å, which is averaged out in the structure that is given.", "The ground state's band edges weren't searched for again with spin–orbit coupling, so its gap with that may be too wide."]}, "run_times": {"this_property": ["Our DFT code, r²SCAN+rVV10 single point with Bader charges, with its SCF unconverged (96 atoms, 16 k-points, spin-polarised): 57 min on 16 vCPUs (AMD EPYC).", "Our DFT code, r²SCAN+rVV10 single point with Bader charges (96 atoms, 16 k-points, spin-polarised): 76 min on 32 vCPUs (Intel Xeon).", "Together these used 56 vCPU-hours."]}}